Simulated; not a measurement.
{"formula": "CaGeSe2", "space_group": "Pmn2_1", "property": "effective masses", "method": {"name": "r²SCAN+rVV10 without spin–orbit coupling or phonons, as the bare bands' conductivity masses, averaged over each edge's carriers at 300 K", "program": "The DFT code and BoltzTraP2 26.3.1", "known_error": "In our tests against HSE06 with spin–orbit coupling, r²SCAN's mean masses were 8% off for the electrons of 12 semiconductors and 13% off for the holes of nine, which were mostly too light."}, "notes": ["A carrier's mass is the harmonic mean over directions.", "The distance to the next band is the least at one k-point, among the states within 0.1 eV of the edge.", "Coordinates of k are in the reciprocal axes of the conventional cell.", "The remaining notes are on the crystal's structure and ground state.", "The gap in r²SCAN+rVV10 is typically 20 to 30% too narrow, by our tests."], "caution": "The crystal's structure or ground state is in some doubt; see the notes after the results.", "values": {"electron_mass_mₑ": 0.36, "electron_masses_by_direction_mₑ": {"along c": 0.2, "along a": 0.31, "along b": 24}, "electron_density_of_states_mass_mₑ": 1.9, "effective_density_of_conduction_states_at_300_K_per_cm3": 6.6e+19, "conduction_bottom_at": "near k = (0, 0.31, 0.44)", "distance_to_the_next_conduction_band_eV": 0.0, "hole_mass_mₑ": 0.41, "hole_masses_by_direction_mₑ": {"along c": 0.22, "along a": 0.38, "along b": 25}, "hole_density_of_states_mass_mₑ": 1.6, "effective_density_of_valence_states_at_300_K_per_cm3": 5e+19, "valence_top_at": "near k = (0, 0.31, 0.44)", "distance_to_the_next_valence_band_eV": 0.16}, "structure": {"cell": {"a": 4.036, "b": 11.659, "c": 4.172}, "sites": [["Ca", "2a", 0, 0.128, 0], ["Ge", "2a", 0, 0.6216, 0.0272], ["Se", "2a", 0, 0.3819, 0.9362], ["Se", "2a", 0, 0.8717, 0.0017]], "relaxed_in": "r²SCAN+rVV10", "starting_structure": "a calculated one from the Open Quantum Materials Database"}, "ground_state": {"method": "r²SCAN+rVV10", "program": "dft", "energy_above_hull_meV_per_atom": 63, "magnetic_order": "none"}, "notes_on_the_results": {"notes": ["The remaining notes are on the crystal's structure and ground state.", "Another structure of this formula, one from Alexandria in space group Pm, lies 27 meV per atom below the crystal."]}, "run_times": {"this_property": ["r²SCAN+rVV10 single point with band energies, 2 runs (8 atoms, 50 k-points): 7 s (bands at 2 k-points) and 39 s (bands at 60 k-points) on 4 vCPUs (Intel Xeon).", "r²SCAN+rVV10 single point with band energies, 5 runs (8 atoms, 50 k-points): from 9 s (bands at 254 k-points) to 42 s (bands at 239 k-points) on 16 vCPUs, summing to 2.1 min.", "BoltzTraP2, band interpolation and Boltzmann transport (8 atoms, 4 bands, 731 irreducible k-points): 25 s on 4 vCPUs (Intel Xeon).", "Together these used 38 vCPU-minutes."]}}